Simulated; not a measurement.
{"formula": "FeB4O7", "space_group": "P2_1/m", "property": "vacancy", "of": {"defect": "B vacancy", "charge": 0}, "method": {"name": "r²SCAN+U (U = 2.5 eV on Fe) supercell, relaxed in a fixed cell", "program": "dft", "known_error": ""}, "notes": ["Only the neutral defect was calculated, though in a crystal with a gap a charged one may cost less.", "An element's sites are numbered in the order in which the structure lists them.", "The remaining notes are on the crystal's structure and ground state.", "In our tests on oxides, the gap in r²SCAN with a U missed measured ones by 0.5 eV on average, and was about as often too wide as too narrow.", "r²SCAN+U can choose the wrong magnetic order, or give one to a crystal that really has none.", "With a U, an order of the d orbitals can distort a crystal far more than it really does."], "caution": "Some of these results are doubtful; see the notes after them.", "values": {"formation_energy_with_its_atom_put_in_its_element_eV": null, "element_as": null, "change_of_net_moment_muB": null}, "structure": {"cell": {"a": 6.322, "b": 5.188, "c": 6.362, "beta": 117.66}, "sites": [["Fe", "2e", 0.2276, 0.25, 0.2258], ["B", "2e", 0.6847, 0.25, 0.9213], ["B", "2e", 0.9188, 0.25, 0.6817], ["B", "4f", 0.296, 0.5002, 0.7056], ["O", "2e", 0.1922, 0.25, 0.756], ["O", "2e", 0.7569, 0.25, 0.1924], ["O", "2e", 0.913, 0.25, 0.9104], ["O", "4f", 0.1913, 0.5228, 0.452], ["O", "4f", 0.4488, 0.5233, 0.1874]], "relaxed_in": "r²SCAN+U (U = 2.5 eV on Fe)", "starting_structure": "a calculated one from the Materials Project"}, "ground_state": {"method": "r²SCAN+U", "program": "dft", "energy_above_hull_meV_per_atom": 7, "magnetic_order": "antiferromagnetic"}, "notes_on_the_results": {"notes": ["Those differ slightly, which adds to the error of any difference between the runs, and can by itself fail a check.", "Its energy isn't settled. It changes how the orbitals are filled over 5.1 Å away, so the supercell has left the crystal's state. In a supercell of 144 atoms that repeats every 10.9 Å, the calculation gave 6.03 eV for the vacancy on B3, against α-rhombohedral B (space group R-3m). The cell's net moment changed by 0.06 μB. A lone vacancy's energy in this crystal may be very different, so nothing here counts as a value. A learned potential (PET-OMat) gave DFT its first guess. Four further starting structures for DFT, on one of the sites, had a new bond between two of the vacancy's anions, or one anion moved into the empty site. Those gave no clearly lower form.", "The remaining notes are on the crystal's structure and ground state.", "The crystal's structure is within 0.1 Å of space group Cmcm.", "The crystal's relaxation began in space group Cmcm with 24 atoms in the primitive cell, and didn't keep that symmetry."]}, "run_times": {"this_property": ["Choice of a supercell: 2 s on 16 vCPUs (AMD EPYC).", "The learned potential PET-OMat, relaxations of a supercell with a vacancy (143 atoms, 4 defect positions): 3.1 min on 16 vCPUs (AMD EPYC).", "r²SCAN+U relaxation in a fixed cell, 26 runs (8 k-points, spin-polarised): from 6.9 min (143 atoms, 8 steps) to 44 min (143 atoms, 21 steps) on 16 vCPUs, summing to 8.8 h.", "r²SCAN+U single point, 6 runs (spin-polarised): from 30 s (48 atoms, 24 k-points) to 8.7 min (143 atoms, 3×3×3 k-mesh) on 16 vCPUs, summing to 26 min.", "r²SCAN+U relaxation in a fixed cell, with its SCF unconverged (143 atoms, 8 k-points, spin-polarised): 29 min on 16 vCPUs (Intel Xeon).", "r²SCAN+U relaxation in a fixed cell (143 atoms, 8 k-points, spin-polarised, 12 steps): 3.9 h on 32 vCPUs (Intel Xeon).", "r²SCAN+U single point, with its SCF unconverged (144 atoms, 3×3×3 k-mesh, spin-polarised): 77 min on 16 vCPUs (AMD EPYC).", "r²SCAN+U single point (144 atoms, 3×3×3 k-mesh, spin-polarised): 2.9 h on 32 vCPUs (Intel Xeon).", "Together these used 395 vCPU-hours.", "Its runs, timed or not, include those on the perfect crystal, but not any shared ones behind its element's energy."]}}